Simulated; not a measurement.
{"formula": "NaLiBa2Br6", "space_group": "P2_1/c", "property": "effective masses", "method": {"name": "r²SCAN+rVV10 without spin–orbit coupling or phonons, as the bare bands' conductivity masses, averaged over each edge's carriers at 300 K", "program": "The DFT code and BoltzTraP2 26.3.1", "known_error": "In our tests against HSE06 with spin–orbit coupling, r²SCAN's mean masses were 8% off for the electrons of 12 semiconductors and 13% off for the holes of nine, which were mostly too light."}, "notes": ["A carrier's mass is the harmonic mean over directions.", "The distance to the next band is the least at one k-point, among the states within 0.1 eV of the edge.", "The remaining notes are on the crystal's structure and ground state.", "The gap of a halide in r²SCAN+rVV10 is typically 25 to 35% too narrow, by our tests."], "structure": {"cell": {"a": 7.077, "b": 8.166, "c": 12.566, "beta": 124.34}, "sites": [["Na", "2a", 0, 0, 0], ["Li", "2d", 0.5, 0, 0.5], ["Ba", "4e", 0.2898, 0.1049, 0.7503], ["Br", "4e", 0.1536, 0.0223, 0.2599], ["Br", "4e", 0.2276, 0.6791, 0.0515], ["Br", "4e", 0.3893, 0.1888, 0.0542]], "relaxed_in": "r²SCAN+rVV10", "starting_structure": "a calculated one from the Alexandria database"}, "values": {"electron_mass_mₑ": 0.35, "electron_masses_by_direction_mₑ": {"at 5° from the normal to the ab plane": 0.36, "across that direction": 0.35}, "electron_density_of_states_mass_mₑ": 0.34, "effective_density_of_conduction_states_at_300_K_per_cm3": 5e+18, "conduction_bottom_at": "Γ", "distance_to_the_next_conduction_band_eV": 0.27, "hole_mass_mₑ": 2.2, "hole_masses_by_direction_mₑ": {"at 12° from a": 1.2, "along b": 3.4, "at 12° from the normal to the ab plane": 3.8}, "hole_density_of_states_mass_mₑ": 2.2, "effective_density_of_valence_states_at_300_K_per_cm3": 8.4e+19, "valence_top_at": "Γ", "distance_to_the_next_valence_band_eV": 0.0}, "ground_state": {"method": "r²SCAN+rVV10", "program": "dft", "energy_above_hull_meV_per_atom": 15, "magnetic_order": "none"}, "run_times": {"this_property": ["r²SCAN+rVV10 single point with band energies, 6 runs (20 atoms, 24 k-points): from 13 s (bands at 33 k-points) to 78 s (bands at 320 k-points) on 16 vCPUs (Intel Xeon), summing to 4.6 min.", "BoltzTraP2, band interpolation and Boltzmann transport (20 atoms, 14 bands, 558 irreducible k-points): 12 s on 4 vCPUs (AMD EPYC).", "Together these used 74 vCPU-minutes."]}}